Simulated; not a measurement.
{"material": "amorphous C₈₀H₂₀ at 2.310 g/cm³", "family": "covalent amorphous films", "design": {"base": "C", "second": "H", "second_percent": 20, "third": null, "third_percent": 0, "fourth": null, "fourth_percent": 0, "packing": 76}, "nominal_atomic_percent": {"C": 80.0, "H": 20.0}, "method": "Learned potentials (NEPs) cooled 6 melts of about 118 atoms (starting temperature 4000 K) at 140 to 560 K/ps, at the design's density. Of several coolings of each, the amorphous one of lowest energy was annealed by the learned potential PET-MAD. The amorphous ones were 5 from NEP89. r²SCAN+rVV10 then relaxed each glass's atoms at 0 K. Springs hindered gas molecules from forming while it was hot, and where there is Si they also hinder any O from bonding to C or H. The density is an input. So fast a quench leaves far more dangling bonds than a real film has, and the composition may really crystallise or unmix. VASP then calculated the cells in r²SCAN+rVV10 at one k-point, without spin. A cell counts as relaxed if no force is over 0.15 eV/Å. A learned potential proposes how the ions follow a strain or a field, and directions in which it slides are pinned. That can leave one cell's modulus a fifth too high. The moduli are Voigt's averages, an upper bound. Neighbours are counted within 0.4 Å of the sum of their covalent radii but not across four-membered rings, and their means are over the atoms other than hydrogen. The mean bond length averages each kind of bond's median, and leaves out bonds to hydrogen. The formation energy is from the elements' crystals and molecules, whose runs had their own cutoff and k-meshes, with no correction. The electrons' responses are plain r²SCAN's. The spectrum is of independent electrons on a finer mesh, with the empty bands raised by HSE06's shift. The index is at 633 nm, from ε∞ in a finite field, with that spectrum's dispersion. A defect's absorption can pull a cell's index below √ε∞.", "check_against_measurements": {"summary": "Against measurements on deposited films, at their measured densities, this method's mean error, and its root-mean-square error in a change, were: Young's modulus 15% high and 31% (9 cases, and 4 with no value); index 31% high and 76% (10 cases, and 7 with no value); dielectric constant κ 4% low and 23% (13 cases, and 1 with no value). Over amorphous materials of all sorts, they were 1% high and 2% for 50 bond lengths, and 1% high and 13% for 53 coordination numbers. The index did no better than predicting no change. No formation energy or thermal conductivity was compared.", "properties": {"Young's modulus": {"bar": "missed, with an error in a change of 31%, against a bar of 22% and 143% for predicting no change", "least_change_taken_as_resolved": "37%"}, "dielectric constant κ": {"bar": "missed, with an error in a change of 23%, against a bar of 15% and 40% for predicting no change", "least_change_taken_as_resolved": "27%"}, "mean bond length": {"bar": "missed, with an error in a change of 2.7% among films, against a bar of 2% and 22% for predicting no change", "least_change_taken_as_resolved": "4%"}, "mean coordination number": {"bar": "missed, with an error in a change of 13% (15% among films), against a bar of 10% and 69% for predicting no change", "least_change_taken_as_resolved": "17%"}}, "failed": {"refractive index": "an error in a change of 76%, against a bar of 3.5% and 18% for predicting no change"}}, "caution": "Some of these results are doubtful; see the notes after them.", "density_g_per_cm3": {"mean": 2.31, "standard_error": 0.0, "cells": 5}, "youngs_modulus_gpa": {"mean": 290.684, "standard_error": 8.408, "cells": 5}, "mean_coordination": {"mean": 3.353, "standard_error": 0.04, "cells": 5}, "mean_bond_length_angstrom": {"mean": 1.476, "standard_error": 0.005, "cells": 5}, "formation_energy_ev_per_atom": {"mean": 0.397, "standard_error": 0.009, "cells": 5}, "pressure_gpa": {"mean": 7.277, "standard_error": 0.653, "cells": 5}, "reuss_lower_bound_on_youngs_modulus_gpa": 242.967, "neighbours": {"C": {"C": {"number": 3.102, "median_distance_angstrom": 1.476}, "H": {"number": 0.251, "median_distance_angstrom": 1.088}}, "H": {"C": {"number": 1.0, "median_distance_angstrom": 1.088}}}, "notes_on_the_results": {"remarks": ["1 of the 6 melts ended with crystallites or stacked layers, and is left out.", "Cell 1 gave no response to a field. Its gap in r²SCAN is under 0.25 eV, which is too narrow for a finite field.", "Cell 2 gave no response to a field. Its gap in r²SCAN is under 0.25 eV, which is too narrow for a finite field.", "Cell 3 gave no response to a field. Its ε∞ was very uneven or far too large, as a level in the gap can make it, and is left out.", "Cell 4 gave no response to a field. The electrons didn't reach self-consistency.", "HSE06's highest filled and lowest empty levels at Γ, which may be a defect's, lie 0.34, 0.32, 0.99, 1.30 eV apart in the cells. It puts the six levels on each side of the gap 0.59 eV further apart, on average, than r²SCAN does."]}, "run_times": ["melt and quenches on learned NEPs in LAMMPS, and an anneal on PET-MAD-S 1.6, 6 runs (113 to 119 atoms): 3,321 to 5,335 s each on 4 vCPUs (Intel Xeon).", "r²SCAN+rVV10 relaxation in VASP, 5 runs (113 to 119 atoms): 345 to 608 s each on 16 vCPUs (AMD EPYC, Intel Xeon).", "r²SCAN response to a field in VASP, with no result, 3 runs: 49 to 3,457 s each on 16 vCPUs (AMD EPYC).", "r²SCAN+rVV10 elastic constants in VASP, 5 runs (113 to 119 atoms): 579 to 840 s each on 16 vCPUs (AMD EPYC).", "HSE06 levels in VASP, 4 runs (113 to 119 atoms): 47 to 318 s each on 16 vCPUs (AMD EPYC, Intel Xeon).", "r²SCAN optical spectrum in VASP, 4 runs (113 to 119 atoms): 203 to 501 s each on 16 vCPUs (AMD EPYC).", "r²SCAN response to a field in VASP (113 atoms): 1,530 s on 16 vCPUs (AMD EPYC).", "r²SCAN+rVV10 force constants in VASP (113 atoms): 793 s on 16 vCPUs (AMD EPYC)."]}